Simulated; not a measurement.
{"series": "RuO(CH2CHCHCH2)* → Ru(CH2CHCHCH2)* + O*, on the clean faces of conductors", "what_changes": "the face", "about": "These values are gathered from the members' own records, and the series may have further members that aren't given here. A pair of members is compared in the methods that have both. The methods disagree on it if two put it in opposite orders, each by more than any stated margin, and it's otherwise too close to tell if one is within that margin. Signs are counted likewise. A percentage is null where the mean size is within the margin. Agreement between methods doesn't show that they're right.", "quantities": [{"quantity": "the reaction's energy, in eV", "methods_and_checks": ["Plane-wave PAW DFT. rev-vdW-DF2 made the structures and vibrations, from starts that learned potentials proposed, and r²SCAN+rVV10, optB88-vdW and RPBE are single points on those structures. optB88-vdW is close kin to rev-vdW-DF2, so their agreement shows little, and RPBE has no dispersion, so it binds large fragments too weakly. A star marks what is adsorbed. Each fragment is alone in its cell on a clean face, where a film that grows is crowded and rough. Energies are electronic, with no zero-point energy unless they say so. Against 9 binding energies of H, O and small molecules on Ru, Rh and Ir, derived from measurements, the mean absolute error was 0.33 eV (29% of the mean size) in rev-vdW-DF2, 0.49 (43%) in r²SCAN+rVV10, 0.33 (29%) in optB88-vdW and 0.29 (25%) in RPBE. In rev-vdW-DF2, all of them were too strong. RPBE's error is mostly that of NH₃ and two alkanes, which it binds too weakly or not at all. In rev-vdW-DF2, 7 differences between them of over 0.2 eV (0.61 on average) were 25% off, and 100% had the right sign. So rev-vdW-DF2 missed our pass mark (0.2 eV and 25%, with differences under 50% off and 85% right in sign). Trends between faces are barely tested. No measured case had a halogen, a precursor or a large ligand, or was on Mo or a compound. In all 26 whole reactions that were checked against tabulated enthalpies (of metal halides, carbonyls and RuO₄), all four methods put the way from the gaseous precursor to the film too far uphill, by a mean 1.6 to 1.9 eV a molecule (47% to 57% of the mean size). Their spread doesn't show this error, and how it's shared among the steps is unknown."], "members": [{"member": "Ru(0001)", "rev-vdW-DF2": -0.23, "r²SCAN+rVV10": -0.33, "optB88-vdW": -0.19, "RPBE": -0.33}, {"member": "Ru(10-11)", "rev-vdW-DF2": -0.13, "r²SCAN+rVV10": -0.08, "optB88-vdW": -0.19, "RPBE": -0.37}, {"member": "Ru(10-15)", "rev-vdW-DF2": -0.5, "r²SCAN+rVV10": -0.5, "optB88-vdW": -0.49, "RPBE": -0.5}], "agreement": {"margin": 0.05, "all methods but RPBE": {"on_each_member's_sign": {"agree": 3, "disagree": 0}, "on_each_pair's_order": {"agree": 2, "disagree": 0, "too_close_to_tell": 1}}, "all methods": {"on_each_member's_sign": {"agree": 3, "disagree": 0}, "on_each_pair's_order": {"agree": 2, "disagree": 0, "too_close_to_tell": 1}}, "r²SCAN+rVV10 against rev-vdW-DF2": {"on_each_member's_sign": {"agree": 3, "disagree": 0}, "on_each_pair's_order": {"agree": 3, "disagree": 0}, "mean_difference": -0.0167, "mean_absolute_difference_as_percent_of_the_mean_size": 17.4, "mean_absolute_difference_in_changes_between_members_as_percent_of_their_mean_size": 40.5}, "optB88-vdW against rev-vdW-DF2": {"on_each_member's_sign": {"agree": 3, "disagree": 0}, "on_each_pair's_order": {"agree": 2, "disagree": 0, "too_close_to_tell": 1}, "mean_difference": -0.00333, "mean_absolute_difference_as_percent_of_the_mean_size": 12.8, "mean_absolute_difference_in_changes_between_members_as_percent_of_their_mean_size": 27.0}, "RPBE against rev-vdW-DF2": {"on_each_member's_sign": {"agree": 3, "disagree": 0}, "on_each_pair's_order": {"agree": 2, "disagree": 0, "too_close_to_tell": 1}, "mean_difference": -0.113, "mean_absolute_difference_as_percent_of_the_mean_size": 39.5, "mean_absolute_difference_in_changes_between_members_as_percent_of_their_mean_size": 64.9}}}, {"quantity": "the barrier, as the rise from the reactants to the highest of them, the top and the products, in eV", "methods_and_checks": ["Plane-wave PAW DFT. rev-vdW-DF2 made the structures and vibrations, from starts that learned potentials proposed, and r²SCAN+rVV10, optB88-vdW and RPBE are single points on those structures. optB88-vdW is close kin to rev-vdW-DF2, so their agreement shows little, and RPBE has no dispersion, so it binds large fragments too weakly. A star marks what is adsorbed. Each fragment is alone in its cell on a clean face, where a film that grows is crowded and rough. Energies are electronic, with no zero-point energy unless they say so. Against 15 barriers of small molecules on Ru, Rh, Ir and NiAl, derived from measurements (three are those of functionals that match molecular beams, one of them RPBE), the mean absolute error was 0.41 eV (46% of the mean size) in rev-vdW-DF2, 0.50 (55%) in r²SCAN+rVV10, 0.35 (39%) in optB88-vdW and 0.16 (18%) in RPBE. On average rev-vdW-DF2 put the 7 from the gas 0.56 eV (77%) too low, the 5 splittings on the surface 0.29 eV (31%) too low and the 3 recombinations 0.28 eV (22%) too high. In rev-vdW-DF2, 29 differences between them of over 0.2 eV (0.87 on average) were 58% off, and 86% had the right sign. So rev-vdW-DF2 missed our pass mark (0.2 eV and 25%, with differences under 50% off and 85% right in sign). RPBE met it. Trends between faces are barely tested. No measured case had a halogen, a precursor or a large ligand, or was on Mo or a silicide. In all 26 whole reactions that were checked against tabulated enthalpies (of metal halides, carbonyls and RuO₄), all four methods put the way from the gaseous precursor to the film too far uphill, by a mean 1.6 to 1.9 eV a molecule (47% to 57% of the mean size). Their spread doesn't show this error, and how it's shared among the steps is unknown."], "members": [{"member": "Ru(0001)", "rev-vdW-DF2": 0.28, "r²SCAN+rVV10": 0.28, "optB88-vdW": 0.3, "RPBE": 0.25}, {"member": "Ru(10-11)", "r²SCAN+rVV10": 0.5, "optB88-vdW": 0.34, "RPBE": 0.15}, {"member": "Ru(10-15)", "rev-vdW-DF2": 0.27, "r²SCAN+rVV10": 0.31, "optB88-vdW": 0.26, "RPBE": 0.38}]}]}